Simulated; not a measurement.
{"formula": "Rb2HgNpCl6", "space_group": "R3", "property": "relaxed structure and formation energy", "method": {"name": "r²SCAN+U (U = 1 eV on Np)", "program": "dft", "known_error": "On 18 oxides and halides of Np and Pu in our tests, each left out of the fit of its elements' energies, it missed measured formation enthalpies by 0.04 eV per atom on average, but, partly against estimated enthalpies, it put some halides 0.05 to 0.27 too low."}, "notes": ["A learned potential took the relaxation's first steps, and DFT finished it. No distortion of lower symmetry was looked for, except any that an order of spins or orbitals brings, so the crystal may be unstable against one.", "The values with spin–orbit coupling rest on a further run, with no atom moved and the spins started along c. All the others leave it out.", "The hull is built from a list of measured and predicted phases of these elements, in the same method. Most of those were relaxed by a learned potential and then loosely by DFT, which in a few left the potential's cell as it was.", "The energies of the metals with a U, and of O₂, F₂ and Cl₂, each have a shift that is fitted to measured formation enthalpies.", "In our tests on halides, partly against estimated enthalpies, the method favoured trivalent Np too much, by up to 0.25 eV per atom, which bears on the energy above the hull.", "A label such as Rb1 counts that element's sites, in the structure's order.", "The formation energy is relative to bcc Rb, solid Hg, Np's fitted energy and Cl₂'s fitted energy.", "Our list of phases has no other structure of this formula, so none was compared.", "The moments on neptunium are the spins alone, without the orbital moment, which opposes the spin and is usually as large or larger. The real moments on neptunium, and their order, may be quite different, or they may vanish.", "Neptunium has no stable isotope, so this crystal is radioactive.", "The formation energy isn't corrected for spin–orbit coupling.", "In our tests on NpO₂ and PuO₂, the gap in r²SCAN+U was 0.9 to 1.4 eV too narrow (against the measured gaps in McCleskey et al., J. Appl. Phys. 113, 013515, 2013).", "r²SCAN+U can choose the wrong magnetic order, or give one to a crystal that really has none."], "caution": "Some of these results are doubtful; see the notes after them.", "values": {"formation_energy_eV_per_atom": -1.952, "energy_above_hull_meV_per_atom": 103, "band_gap_eV": 1.88, "gap_is_direct": false, "least_direct_gap_eV": 1.93, "density_g_per_cm3": 3.34, "volume_Å3_per_atom": 40.77, "magnetic_order": "ferromagnetic", "kind_of_order_is_decided_in_this_method": false, "net_moment_μB_per_formula_unit": 3.0, "band_gap_with_spin_orbit_eV": 1.83, "dimensions_of_bonding": 3, "is_polar": true, "nearest_neighbours_Å": {"Np–Cl": 2.62, "Rb–Cl": 3.29, "Hg–Cl": 3.66}, "neighbours": {"Rb1": "6 Cl (3 at 3.29 and 3 at 3.35 Å) and 1 Hg at 3.86 Å", "Rb2": "6 Cl (3 at 3.32 and 3 at 3.41 Å)", "Hg": "6 Cl (3 at 3.66 and 3 at 3.82 Å) and 1 Rb at 3.86 Å [HgCl₆ octahedron, angles 86 to 95°]", "Np": "6 Cl at 2.62 Å [NpCl₆ octahedron]", "Cl1": "1 Np at 2.62 Å, 2 Rb at 3.29 and 3.41 Å and 1 Hg at 3.66 Å", "Cl2": "1 Np at 2.62 Å, 2 Rb at 3.32 and 3.35 Å and 1 Hg at 3.82 Å"}, "lowest_mixture_of_other_formulas": [{"formula": "Rb2NpCl5", "space_group": "Pnma", "share_of_atoms": 0.8, "formation_energy_eV_per_atom": -2.394, "structure_is_by_analogy": true}, {"formula": "HgCl", "space_group": "I4/mmm", "share_of_atoms": 0.2, "formation_energy_eV_per_atom": -0.699, "structure_is_from": "the Materials Project"}], "energy_above_that_mixture_meV_per_atom": 103}, "structure": {"cell": {"a": 8.018, "c": 21.967}, "sites": [["Rb", "3a", 0, 0, 0], ["Rb", "3a", 0, 0, 0.4734], ["Hg", "3a", 0, 0, 0.1755], ["Np", "3a", 0, 0, 0.6674], ["Cl", "9b", 0.0206, 0.75, 0.5957], ["Cl", "9b", 0.0664, 0.3915, 0.401]], "relaxed_in": "r²SCAN+U (U = 1 eV on Np)", "before_relaxation": {"source": "a calculated one from the Alexandria database", "space_group": "R3", "cell": {"a": 8.123, "c": 22.252}, "sites": [["Rb", "3a", 0, 0, 0], ["Rb", "3a", 0, 0, 0.4745], ["Hg", "3a", 0, 0, 0.1801], ["Np", "3a", 0, 0, 0.6696], ["Cl", "9b", 0.0215, 0.7543, 0.5986], ["Cl", "9b", 0.0688, 0.3942, 0.4021]]}}, "notes_on_the_results": {"notes": ["Through its 6 Cl, Hg shares corners with 6 Np. Through its 6 Cl, Np shares corners with 6 Hg. That count leaves out Rb.", "The magnetic order is undecided, since the lowest states are too close to rank with confidence. The spins lie 8.0 Å or more apart and hardly couple, so they would be paramagnetic at all but the lowest temperatures.", "Occupations of the f shells' natural orbitals, out of 1 for each spin, with U = 1 eV on Np: Np, majority 1.00 × 3, 0.15 × 3, 0.00 and minority 0.10 × 3, 0.03 × 3, 0.00. These 5f orbitals are found without spin–orbit coupling, which would mix them, so the real states are combinations of them.", "The electrons with a U may settle in several states, and this is the lowest that a search found in this cell.", "The band gap is indirect, from the zone-boundary point k = (0, 0, 1.5) to the zone-boundary point k = (0, 0.5, 1). Both edges of the gap belong to the majority spin. The least direct gap within one spin lies at the zone-boundary point k = (0, 0, 1.5). Here k is in the reciprocal axes of the conventional cell."]}, "run_times": {"relaxation_and_ground_state": ["The learned potential PET-OMat, first guess at the structure, which DFT may not use (10 atoms): 14 s on 4 vCPUs (AMD EPYC).", "r²SCAN+U single point, 9 runs: from 20 s (10 atoms, 16 k-points, light settings) to 2.7 min (10 atoms, 25 k-points, spin-polarised) on 4 vCPUs (Intel Xeon), summing to 7.7 min.", "r²SCAN+U single point (20 atoms, 16 k-points, spin-polarised, light settings): 29 s on 16 vCPUs (Intel Xeon).", "r²SCAN+U search for the lowest filling of the orbitals, 2 runs (10 atoms, 2×2×2 k-mesh, spin-polarised, light settings): 32 to 76 s each on 4 vCPUs (Intel Xeon).", "r²SCAN+U relaxation, 4 runs (spin-polarised): from 46 s (10 atoms, 25 k-points, 9 steps) to 11 min (20 atoms, 64 k-points, 2 steps) on 16 vCPUs, summing to 14 min.", "r²SCAN+U single point with band energies, 3 runs (10 atoms, 128 k-points, spin-polarised): from 42 s (bands at 7 k-points) to 47 s (bands at 33 k-points) on 16 vCPUs (Intel Xeon), summing to 2.3 min.", "r²SCAN+U single point with band energies (10 atoms, 16 k-points, bands at 12 k-points, spin-polarised): 70 s on 4 vCPUs (Intel Xeon).", "r²SCAN+U+SOC single point with band energies (10 atoms, 16 k-points, bands at 12 k-points): 53 s on 16 vCPUs (Intel Xeon).", "Together these used 5.6 vCPU-hours."]}}